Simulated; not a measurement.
{"material": "amorphous Nb₀.₇Ti₀.₃O₂.₃₅ on InGaAs₂", "family": "amorphous insulators on silicon, germanium and other cubic channels", "design": {"channel": "InGaAs2", "host": "Nb", "guest": "Ti", "share": 0.3, "nitrogen": 0}, "what": "one cell of amorphous Nb₀.₇Ti₀.₃O₂.₃₅", "formula": "Nb22Ti9O73", "method": "Quenched from the melt with the learned potential PET-MAD, which also gave the vibrations, and relaxed with its cell in r²SCAN (our DFT code). The gap with vibrations is from one snapshot, so its difference from the gap at rest is noisy. A gap is at Γ. It passes over one filled level for every 20 anions, and up to as many empty ones that are spread over fewer than ten atoms. The optical permittivity is from r²SCAN in VASP.", "check_against_measurements": {"summary": "This method failed its check, against internal photoemission from one group on 12 channels and photoemission from seven groups on silicon. Between channels, a change in the insulator's conduction edge over the channel's valence edge was 0.68 eV off (root mean square), where 0.5 was allowed and predicting no change gives 0.70. A change of insulator was 0.69 eV off for electrons, against 0.64, and 0.87 for holes, against 0.92. Without silica, both were about twice as far off as predicting no change. Against internal photoemission, the conduction edges of insulators other than silica lay 0.5 eV too low on silicon, on average, and 0.5 eV too high on germanium. Barriers for holes were 0.7 eV too high on average, and Al₂O₃'s and HfO₂'s on silicon 0.9 to 2.3 eV too high. Nine of the alloy channels weren't compared, SiGe among them. The channel's gap, which the barrier for electrons subtracts, is unchecked, as are the density, the permittivity and the bonds.", "properties": {}}, "caveats": ["By our own rule, a cell is partly crystallised if its cations' strongest Bragg peak is over half a perfect crystal's. Glassy ones have 0.15 to 0.4 of it, and some lie between.", "The hybrid's gaps of these glasses can miss those of real films by about 2 eV either way. Silica's is 9.9 eV against a measured 8.9 (Afanas'ev and Stesmans, 2000)."], "quench_ps": 14.1, "partly_crystallised": false, "density_g_cm3": 2.712, "optical_permittivity_zz": 3.201, "gap_ev": {"r2scan": 3.545, "hse06": 4.61, "dielectric_dependent_pbe0": 5.955, "dielectric_dependent_pbe0_with_vibrations": 5.797}, "cations": {"Nb": {"anions_around": 5.091, "median_bond_angstrom": 1.934}, "Ti": {"anions_around": 4.778, "median_bond_angstrom": 1.872}}, "largest_force_left_ev_angstrom": 0.036, "structure_from_learned_potential": {"lattice_angstrom": [[13.017, 0.0, 0.0], [0.0, 13.017, 0.0], [0.0, 0.0, 13.017]], "sites_fractional": [["O", 0.5574, 0.5723, 0.812], ["Nb", 0.0754, 0.8303, 0.6244], ["Nb", 0.4929, 0.587, 0.4704], ["O", 0.5602, 0.6852, 0.1058], ["Nb", 0.4362, 0.6422, 0.8762], ["O", 0.7024, 0.06, 0.6549], ["O", 0.7484, 0.8809, 0.6055], ["Nb", 0.5883, 0.1942, 0.9245], ["O", 0.8958, 0.6732, 0.8072], ["O", 0.7837, 0.4928, 0.3412], ["Nb", 0.7789, 0.0305, 0.3975], ["O", 0.3805, 0.0523, 0.1491], ["O", 0.2147, 0.7639, 0.628], ["O", 0.8707, 0.0396, 0.5129], ["O", 0.9764, 0.487, 0.7219], ["Nb", 0.2799, 0.6387, 0.6305], ["O", 0.1273, 0.9397, 0.7188], ["O", 0.7525, 0.522, 0.142], ["Nb", 0.8239, 0.9892, 0.6463], ["O", 0.1115, 0.5707, 0.8671], ["O", 0.3843, 0.3464, 0.6972], ["Nb", 0.9856, 0.9288, 0.8342], ["O", 0.2856, 0.0703, 0.9115], ["O", 0.4755, 0.1288, 0.9917], ["O", 0.5636, 0.9099, 0.7174], ["O", 0.3514, 0.7465, 0.1549], ["O", 0.8828, 0.9016, 0.9333], ["O", 0.7077, 0.7037, 0.2532], ["O", 0.1841, 0.3353, 0.558], ["O", 0.5918, 0.8608, 0.4804], ["Ti", 0.7834, 0.0211, 0.925], ["Ti", 0.1146, 0.4844, 0.7595], ["Ti", 0.613, 0.9587, 0.5826], ["O", 0.4908, 0.0329, 0.5911], ["O", 0.5769, 0.4324, 0.2128], ["O", 0.7439, 0.7073, 0.4476], ["O", 0.8054, 0.085, 0.0552], ["Ti", 0.4452, 0.1614, 0.5049], ["O", 0.7171, 0.7936, 0.8314], ["Nb", 0.2478, 0.281, 0.6584], ["O", 0.8047, 0.1147, 0.2845], ["O", 0.473, 0.4721, 0.3936], ["O", 0.0017, 0.6976, 0.6268], ["O", 0.4688, 0.8921, 0.0584], ["O", 0.7518, 0.5981, 0.6845], ["Ti", 0.0538, 0.6834, 0.9343], ["Nb", 0.9067, 0.6045, 0.6816], ["O", 0.9367, 0.6744, 0.9971], ["O", 0.7693, 0.7721, 0.0628], ["Nb", 0.7344, 0.1589, 0.1536], ["Nb", 0.5144, 0.2937, 0.7123], ["O", 0.5001, 0.1509, 0.7817], ["Ti", 0.4844, 0.7944, 0.1513], ["O", 0.1828, 0.3683, 0.7705], ["O", 0.3529, 0.6188, 0.7493], ["Nb", 0.7646, 0.5697, 0.4594], ["O", 0.8781, 0.5486, 0.5391], ["O", 0.1412, 0.7176, 0.0419], ["Ti", 0.5191, 0.3484, 0.3304], ["O", 0.7583, 0.8983, 0.3471], ["O", 0.3215, 0.7421, 0.9143], ["O", 0.0563, 0.8029, 0.8578], ["O", 0.4442, 0.0813, 0.3748], ["O", 0.3326, 0.1801, 0.5807], ["Ti", 0.5956, 0.8632, 0.8527], ["Nb", 0.2695, 0.7792, 0.0389], ["O", 0.5388, 0.6819, 0.3825], ["O", 0.8625, 0.0285, 0.7931], ["Nb", 0.617, 0.5506, 0.6869], ["O", 0.4645, 0.9619, 0.8746], ["O", 0.4657, 0.25, 0.2306], ["Nb", 0.713, 0.4136, 0.2348], ["Nb", 0.7005, 0.6574, 0.1186], ["O", 0.5202, 0.6301, 0.6151], ["Nb", 0.2003, 0.0456, 0.7942], ["Nb", 0.3901, 0.0098, 0.999], ["Nb", 0.8058, 0.7219, 0.9254], ["O", 0.6515, 0.3248, 0.3505], ["O", 0.3233, 1.0, 0.7249], ["O", 0.9453, 0.8893, 0.6905], ["O", 0.0742, 0.0296, 0.883], ["Nb", 0.6475, 0.7979, 0.3622], ["O", 0.4493, 0.2756, 0.4297], ["O", 0.7263, 0.6154, 0.9592], ["Ti", 0.4585, 0.0196, 0.7371], ["O", 0.6152, 0.0867, 0.2049], ["O", 0.6472, 0.2267, 0.0532], ["O", 0.5443, 0.2254, 0.595], ["O", 0.7081, 0.1369, 0.8744], ["Nb", 0.4737, 0.111, 0.2397], ["O", 0.526, 0.7566, 0.9022], ["O", 0.066, 0.8785, 0.5034], ["O", 0.4133, 0.5609, 0.9765], ["O", 0.2632, 0.9185, 0.0329], ["O", 0.6585, 0.0541, 0.4579], ["O", 0.1744, 0.1653, 0.727], ["O", 0.552, 0.8489, 0.2624], ["O", 0.6034, 0.408, 0.68], ["O", 0.6382, 0.5247, 0.5125], ["O", 0.7822, 0.2951, 0.1816], ["O", 0.1755, 0.5466, 0.6459], ["O", 0.6682, 0.9528, 0.9395], ["O", 0.5652, 0.3166, 0.8583], ["O", 0.3501, 0.616, 0.5061]]}, "structure_after_r2scan": {"lattice_angstrom": [[12.941, 0.237, 0.025], [0.237, 13.35, -0.076], [0.025, -0.076, 12.914]], "sites_fractional": [["O", 0.579, 0.6238, 0.7552], ["Nb", 0.0893, 0.8189, 0.6457], ["Nb", 0.467, 0.5955, 0.4402], ["O", 0.5502, 0.6916, 0.1096], ["Nb", 0.4677, 0.6467, 0.8711], ["O", 0.7113, 0.0548, 0.6601], ["O", 0.7539, 0.878, 0.6027], ["Nb", 0.5848, 0.1932, 0.9381], ["O", 0.8454, 0.6352, 0.7747], ["O", 0.7643, 0.4978, 0.3474], ["Nb", 0.7821, 0.0262, 0.3998], ["O", 0.377, 0.0485, 0.1542], ["O", 0.2241, 0.7461, 0.6482], ["O", 0.876, 0.0274, 0.5141], ["O", 0.9937, 0.481, 0.6941], ["Nb", 0.3075, 0.6315, 0.6293], ["O", 0.139, 0.933, 0.732], ["O", 0.7361, 0.526, 0.1485], ["Nb", 0.8326, 0.9766, 0.6471], ["O", 0.1214, 0.5782, 0.8496], ["O", 0.3744, 0.3377, 0.712], ["Nb", 0.9873, 0.9341, 0.8475], ["O", 0.2875, 0.0724, 0.9183], ["O", 0.48, 0.1201, 0.0049], ["O", 0.572, 0.918, 0.7223], ["O", 0.3397, 0.7629, 0.1789], ["O", 0.9027, 0.9252, 0.9617], ["O", 0.7038, 0.7185, 0.2472], ["O", 0.1664, 0.3287, 0.5703], ["O", 0.5882, 0.8714, 0.484], ["Ti", 0.7867, 0.0206, 0.9384], ["Ti", 0.128, 0.4855, 0.7457], ["Ti", 0.6184, 0.9683, 0.5877], ["O", 0.4955, 0.0427, 0.5987], ["O", 0.5663, 0.4166, 0.1966], ["O", 0.7281, 0.7122, 0.4462], ["O", 0.8084, 0.0939, 0.0645], ["Ti", 0.4495, 0.1728, 0.5088], ["O", 0.7352, 0.8046, 0.8351], ["Nb", 0.2386, 0.2751, 0.6661], ["O", 0.8068, 0.1143, 0.292], ["O", 0.4429, 0.486, 0.3591], ["O", 0.0113, 0.6911, 0.6514], ["O", 0.4596, 0.8842, 0.0635], ["O", 0.7523, 0.5486, 0.6182], ["Ti", 0.0638, 0.6826, 0.9268], ["Nb", 0.9148, 0.5926, 0.6557], ["O", 0.936, 0.6565, 0.9596], ["O", 0.7768, 0.7525, 0.0504], ["Nb", 0.7355, 0.1639, 0.1652], ["Nb", 0.5068, 0.2901, 0.7255], ["O", 0.4946, 0.1518, 0.7899], ["Ti", 0.4767, 0.7982, 0.1656], ["O", 0.1805, 0.3675, 0.7793], ["O", 0.3688, 0.6354, 0.76], ["Nb", 0.762, 0.5807, 0.4623], ["O", 0.9007, 0.5858, 0.5053], ["O", 0.1427, 0.7191, 0.0403], ["Ti", 0.502, 0.3562, 0.3248], ["O", 0.7527, 0.8999, 0.3482], ["O", 0.35, 0.7109, 0.9547], ["O", 0.0506, 0.7985, 0.8537], ["O", 0.4475, 0.0931, 0.3794], ["O", 0.3324, 0.1858, 0.5812], ["Ti", 0.6075, 0.8713, 0.8592], ["Nb", 0.2716, 0.7786, 0.0506], ["O", 0.5266, 0.6976, 0.3692], ["O", 0.8602, 0.0185, 0.8028], ["Nb", 0.6029, 0.5365, 0.6493], ["O", 0.472, 0.9643, 0.8818], ["O", 0.4552, 0.2482, 0.2333], ["Nb", 0.6998, 0.4163, 0.2365], ["Nb", 0.6942, 0.6611, 0.1179], ["O", 0.4584, 0.5664, 0.5956], ["Nb", 0.2031, 0.0441, 0.8005], ["Nb", 0.3902, 0.0063, 0.0058], ["Nb", 0.7952, 0.6937, 0.9086], ["O", 0.6343, 0.349, 0.36], ["O", 0.3283, 0.0011, 0.7286], ["O", 0.9525, 0.8896, 0.6999], ["O", 0.0759, 0.034, 0.8879], ["Nb", 0.6373, 0.8077, 0.3634], ["O", 0.4471, 0.2863, 0.4337], ["O", 0.704, 0.6069, 0.9534], ["Ti", 0.4627, 0.0235, 0.7433], ["O", 0.616, 0.0946, 0.2131], ["O", 0.6441, 0.2295, 0.0642], ["O", 0.546, 0.2297, 0.6029], ["O", 0.7026, 0.1317, 0.8855], ["Nb", 0.4714, 0.1132, 0.2414], ["O", 0.5461, 0.7656, 0.9046], ["O", 0.0801, 0.8584, 0.5217], ["O", 0.4846, 0.537, 0.9354], ["O", 0.2641, 0.9104, 0.0133], ["O", 0.6628, 0.0572, 0.4644], ["O", 0.172, 0.1603, 0.7304], ["O", 0.544, 0.8687, 0.2656], ["O", 0.5887, 0.409, 0.6928], ["O", 0.6108, 0.5517, 0.4919], ["O", 0.7765, 0.298, 0.1957], ["O", 0.2147, 0.5315, 0.6421], ["O", 0.6757, 0.951, 0.9568], ["O", 0.5608, 0.3118, 0.8673], ["O", 0.3362, 0.6522, 0.4821]]}, "run_times": ["r²SCAN and HSE06 on the channel's crystal in our DFT code (8 atoms): 279 s on 16 vCPUs (AMD EPYC).", "melt, quench and vibrations of the glass with PET-MAD, 6 runs (104 atoms): 1,770 to 3,631 s each on 4 vCPUs (AMD EPYC).", "r²SCAN relaxation of the glass in our DFT code, 6 runs (104 atoms): 393 to 1,127 s each on 16 vCPUs (AMD EPYC, Intel Xeon).", "levels of the glass in our DFT code, once with HSE06 and twice with dielectric-dependent PBE0, 6 runs (104 atoms): 400 to 1,163 s each on 16 vCPUs (AMD EPYC, Intel Xeon).", "melt and quench of the insulator on the channel with PET-MAD, 10 runs (234 atoms): 560 to 1,214 s each on 16 vCPUs (AMD EPYC, Intel Xeon).", "r²SCAN relaxation of the stack in our DFT code, 10 runs (234 atoms): 339 to 1,040 s each on 16 vCPUs (AMD EPYC, Intel Xeon)."]}